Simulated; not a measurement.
{"formula": "YB4", "space_group": "P4/mbm", "property": "relaxed structure and ground state", "method": {"name": "optB86b-vdW", "program": "VASP 6.6.1", "in_general": "The crystal is relaxed with density functional theory in VASP, a plane-wave PAW code, using optB86b-vdW, a nonlocal van der Waals functional, with spin. DFT starts from a learned potential's guess (PET-MAD or PET-OMat) where that lies near the starting structure, and from the starting structure too where the guess goes far. A few collinear magnetic orders are tried wherever a moment survives, and the relaxation keeps the starting symmetry unless such an order lowers it. All this is at 0 K, for perfectly ordered crystals, without zero-point energy, spin–orbit coupling or a Hubbard U. VASP gives the energies, forces and stresses, and our own optimiser moves the atoms and the cell, with the stress corrected for the finite cutoff."}, "structure": {"cell": {"a": 7.093, "c": 4.013}, "sites": [["Y", "4g", 0.1811, 0.6811, 0], ["B", "4e", 0, 0, 0.2027], ["B", "4h", 0.4131, 0.9131, 0.5], ["B", "8j", 0.0387, 0.1765, 0.5]], "relaxed_in": "optB86b-vdW", "starting_structure": "a calculated one from the Materials Project", "before_relaxation": {"space_group": "P4/mbm", "cell": {"a": 7.104, "c": 4.019}, "sites": [["Y", "4g", 0.1823, 0.6823, 0], ["B", "4e", 0, 0, 0.203], ["B", "4h", 0.4128, 0.9128, 0.5], ["B", "8j", 0.0383, 0.1758, 0.5]]}}, "values": {"volume_Å3_per_atom": 10.1, "density_g_per_cm3": 4.35, "formation_energy_eV_per_atom": -0.632, "band_gap_eV": 0.0, "magnetic_order": "none"}, "notes_on_the_results": {"notes": ["Relaxed YB₄: space group P4/mbm, 20 atoms in the primitive cell, 10.10 Å³ per atom, 4.35 g/cm³", "Neighbours: Y has 18 B at 2.73 to 3.07 Å and 5 Y (1 at 3.63 and 4 at 3.68 Å). B1 has 5 B (1 at 1.63 and 4 at 1.75 Å) and 4 Y at 2.73 Å. B2 has 3 B (2 at 1.71 and 1 at 1.74 Å) and 6 Y (4 at 2.84 and 2 at 3.07 Å). B3 has 5 B (1 at 1.71, 2 at 1.75 and 2 at 1.81 Å) and 4 Y (2 at 2.73 and 2 at 2.82 Å).", "Formation energy: −0.632 eV per atom, from hcp Y (space group P6_3/mmc) and α-rhombohedral B (space group R-3m).", "Magnetism: no moments survive from a start with parallel spins.", "Band gap (optB86b-vdW): none, so it is a metal. Its electrons could fill whole bands, but these overlap the next by at least 0.80 eV. The density of states at the Fermi level, averaged over about 0.1 eV, is 0.11 per eV per atom."]}, "run_times": {"this_calculation": ["VASP, optB86b-vdW single point, 2 runs (20 atoms): 61 s (24 k-points, spin-polarised, light settings) and 2.5 min (216 k-points) on 32 vCPUs (AMD EPYC).", "The learned potential PET-OMat, finite-difference Hessian to precondition DFT's relaxation, 2 runs (20 atoms): 10 to 12 s each on 4 vCPUs (Intel Xeon).", "VASP, optB86b-vdW relaxation, 2 runs (20 atoms): 3.2 min (216 k-points, 3 steps) and 5.3 min (90 k-points, 6 steps) on 32 vCPUs.", "VASP, optB86b-vdW single point with band energies (20 atoms, 216 k-points, bands at 69 k-points): 1.7 min on 32 vCPUs (Intel Xeon).", "Together these used 7.3 vCPU-hours."]}}